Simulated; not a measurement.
{"formula": "Sc6Ge2Te3S", "space_group": "C2/m", "property": "optical response and colour of a metal", "method": {"name": "r²SCAN", "program": "dft", "known_error": "In our tests on 21 metals, its reflectance near 633 nm missed the measured one by 4 percentage points in the median, but by 19 to 28 in copper, TiN and AuAl₂, and in an earlier test by 38 in VN."}, "notes": ["The spectrum is that of independent particles, without local fields or spin–orbit coupling. The free electrons' damping isn't calculated, but taken as 0.1 eV. The transitions between bands are smeared by 0.1 eV, and their lifetimes, which would smooth peaks and dips, are left out.", "A reflectance is a flat surface's at normal incidence, and the colour is that of its mirror reflection in daylight. They and ε are means over polarisations. The film is free-standing and has that mean ε, and the sunlight is AM1.5G. The sphere is far smaller than the wavelength, and a value for a range is a mean over photon energy. The dip is the lowest clear local minimum from 390 to 750 nm, and its place is only rough.", "The lowest plasmon is taken as the first energy at which ε₁ rises through zero with an ε₂ under 2, or under 5 if that zero is sharp. The strongest peak of energy loss can lie far higher. Over 8 eV ε₁ often grazes zero, so the plasmon can be many eV wide, and another zero could have counted. Its energy hasn't been tested against measurement."], "values": {"unscreened_plasma_energy_of_free_electrons_eV": 3.23, "least_unscreened_plasma_energy_over_polarisations_eV": 2.29, "polarisation_of_plasmon_and_onset": "in the direction in which the crystal conducts best", "lowest_plasmon_eV": 16.87, "interband_onset_eV": null, "reflectance_percent": {"450 nm": 36, "550 nm": 37, "633 nm": 43, "650 nm": 43}, "permittivity_at_633_nm": {"ε1": 4.4, "ε2": 13}, "dip_in_reflectance": {"wavelength_nm": 490, "reflectance_percent": 35}, "interband_ε2": {"0.5 eV": 4.4, "0.75 eV": 4.8, "1 eV": 5.8, "1.25 eV": 11, "1.5 eV": 14, "2 eV": 13, "3 eV": 10, "5 eV": 7.3}, "colour_CIELAB": {"L*": 68, "a*": 4, "b*": 3, "C*": 5}, "sunlight_absorbed_by_an_opaque_piece_percent": 59, "daylight_through_a_10_nm_film_percent": 39, "width_of_hyperbolic_range_eV": 0.1, "absorption_of_a_small_sphere_in_water_um2_per_um3": {"400 to 700 nm": 15, "700 to 1350 nm": 5.8}, "mean_interband_ε2_from_800_to_2500_nm": 8.2}, "structure": {"cell": {"a": 17.555, "b": 3.968, "c": 8.081, "beta": 104.84}, "sites": [["Sc", "4i", 0.1586, 0, 0.6019], ["Sc", "4i", 0.1734, 0, 0.0628], ["Sc", "4i", 0.4909, 0, 0.2728], ["Ge", "4i", 0.3339, 0, 0.1698], ["Te", "2a", 0, 0, 0], ["Te", "4i", 0.3347, 0, 0.6662], ["S", "2c", 0, 0, 0.5]], "relaxed_in": "r²SCAN", "starting_structure": "a calculated one from the Alexandria database"}, "ground_state": {"method": "r²SCAN", "program": "dft", "energy_above_hull_meV_per_atom": 17, "magnetic_order": "none"}, "notes_on_the_results": {"notes": ["The free electrons' plasma energy is 3.23 eV (3.7 along b, 3.6 at 47° from a and 2.3 at 32° from c). The plasmon is given for light polarised in the direction in which the crystal conducts best. That polarisation's ε₁ first rises through zero at 0.87 eV, but with an ε₂ of 8.2 that is too damped to count as a plasmon. The lowest zero that is sharp, or has little loss, is the plasmon at 16.87 eV.", "Up to 8 eV, the mean ε₂ of the transitions between bands has a local peak of 15 at 1.6 eV. For light polarised in the direction in which the crystal conducts best, the ε₂ of the transitions between bands is already over 1 at 0.3 eV, the lowest energy that is looked at, so no onset is given. A clear window, in which it stays under 1 just above the plasmon, is looked for only where the plasmon lies under 5 eV.", "At 633 nm, depending on the polarisation, the reflectance runs from 41 to 44%, a contrast of 3 points.", "Between 0.5 and 5 eV, a small sphere of it in water absorbs with its most prominent peak at 0.86 eV, where its cross-section for each volume is 7.9 μm² per μm³ and ε is −3.1 + 7.2i for the polarisation that absorbs most. By 5 eV that cross-section has risen further, to 57. The sphere's plasmon needs ε₁ near −3.5 and a small ε₂.", "From 0.63 eV to 0.73 eV the crystal is hyperbolic: ε₁ is negative for one polarisation and positive for another, and in both larger in size than ε₂. The loss matters least at 0.67 eV, where ε is −12 + 8.4i along b and 6.8 + 4.3i at 31° from c. Its lower end is set by the positive ε₁, and just beyond it ε is 4.8 + 5.1i at 29° from c. Its upper end is set by the negative ε₁, and just beyond it ε is −10 + 10i at 46° from a."]}, "run_times": {"this_property": ["r²SCAN single point with independent-particle optics (12 atoms, 240 k-points, 120-point k-mesh for the optics, 182 bands, k·p interpolation between the k-points): 49 s on 16 vCPUs (AMD EPYC)."]}}